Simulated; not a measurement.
{"formula": "SrCl2", "space_group": "Fm-3m", "property": "the elastic constants, and the bulk, shear and Young's moduli", "method": {"name": "small strains, starting from the crystal as relaxed in RPBE", "program": "our DFT code", "run_in": "RPBE", "as_run": ["Our DFT code strained the relaxed crystal, in RPBE."], "in_general": "The cell is strained slightly along each independent direction, its atoms are relaxed, and the elastic constants are read from the stresses, in the ground state's own method and magnetic order. The moduli are Hill's means for a dense polycrystal at 0 K. They say how a perfect crystal gives at first, and nothing of when it yields or breaks. Our DFT code, VASP or ABINIT gives the forces and stresses, and our own scripts fit the constants to them. Outside our DFT code they also relax the atoms, and they correct VASP's stress for its cutoff."}, "notes": ["Our DFT code strained the relaxed crystal, in RPBE."], "caution": "Some of these results are doubtful; see the notes after them.", "values": {"bulk_modulus_in_GPa": 28, "shear_modulus_in_GPa": 11, "Young's_modulus_in_GPa": 29}, "structure": {"cell": {"a": 7.182}, "sites": [["Sr", "4a", 0, 0, 0], ["Cl", "8c", 0.25, 0.25, 0.25]], "relaxed_in": "RPBE", "starting_structure": "a measured one from the Crystallography Open Database"}, "notes_on_the_results": {"notes": ["Elastic constants in GPa (atoms relaxed under strains of about 1%): C₁₁ = 59.3, C₁₂ = 12.8, C₄₄ = 6.2.", "A polycrystal, by Hill's mean: bulk modulus 28.3 GPa, shear modulus 10.9 GPa, Young's modulus 29.1 GPa, Poisson's ratio 0.33. The crystal is so anisotropic that the mean is only a rough guide, since Reuss's and Voigt's bounds put the shear modulus between 8.8 and 13.1 GPa."]}, "run_times": {"this_calculation": ["Our DFT code, RPBE relaxation in a fixed cell for the elastic constants, 2 runs (3 atoms, 6×6×6 k-mesh, 3 steps): 3 to 8 s each on 4 vCPUs (Intel Xeon)."]}}